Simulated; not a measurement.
{"formula": "Cu3VTe3S", "space_group": "R3m", "property": "point defect", "of": {"defect": "V vacancy"}, "method": {"name": "DD-RSH-CAM supercell at one k-point, with the atoms held where r²SCAN left them after a search in PBEsol, and corrected for its size", "program": "VASP 6.6.1, with our DFT code for the band gap and the permittivities, and pydefect 0.10.1 for the correction"}, "notes": ["Charges from +3 to −5 were calculated, in a supercell of 48 atoms whose images lie 9.9 Å apart. There, at one mean-value k-point, away from Γ, VASP relaxed 61 defect structures with PBEsol, and then, with r²SCAN, the best at each charge that the defect held. A relaxation stops, often at its first step in the second functional, once it is predicted to gain under 4 meV more in the first or 8 meV in the second, and that gain is counted. One that runs out of steps may have up to 50 meV left. The size correction (after Kumagai and Oba) uses a static permittivity of 9.6 to 10.3 by axis.", "Each charge's spin was chosen at a k-point that splits degenerate levels, and in PBEsol unless another came close there, so a higher one may be the true one.", "The remaining notes are on the crystal's structure and ground state.", "r²SCAN puts Cu's and Ag's filled d levels too high, so such a compound's gap is typically 0.6 to 1.1 eV too narrow, and can close."], "caution": "Some of these results are doubtful; see the notes after them.", "values": {"host_band_gap_eV": 1.12}, "structure": {"cell": {"a": 8.055, "c": 10.308}, "sites": [["Cu", "9b", 0.1599, 0.8401, 0], ["V", "3a", 0, 0, 0.1677], ["Te", "9b", 0.1727, 0.8273, 0.2496], ["S", "3a", 0, 0, 0.9538]], "relaxed_in": "r²SCAN", "starting_structure": "a calculated one, made by putting other elements into a structure from the Materials Project or the Crystallography Open Database and relaxing it with the learned potential PET-OMat"}, "ground_state": {"method": "r²SCAN", "program": "our DFT code", "energy_above_hull_meV_per_atom": 3, "magnetic_order": "none"}, "notes_on_the_results": {"notes": ["VASP then ran DD-RSH-CAM on five of the defect's structures and on the perfect cell, with the atoms held. Those are the states that were stable in r²SCAN or might become so, and the hybrid hasn't tested any other charge. The valence-band top is the perfect cell's highest level, moved by r²SCAN's step from its k-point to the true top, and the gap of 1.1 eV is DD-RSH-CAM's by our DFT code. These values leave out spin–orbit coupling, which narrows the ground state's gap by 0.04 eV. DD-RSH-CAM's share of exact exchange falls from 100% at short range to 11% at long range, which is the inverse of the crystal's electronic permittivity, and is half way between at 0.4 Å. Where a band edge is made of d levels whose shell isn't full, DD-RSH-CAM's gap can be far too wide: by 1 to 3 eV in the monoxides from MnO to NiO (Liu et al., 2020, J. Phys.: Condens. Matter 32, 015502). In our tests it is 0.7 eV too wide in TiO₂, whose shell is empty, and in LiCoO₂, whose cobalt has no moment, it is 6.5 eV where HSE06 gives 4.2. In our tests DD-RSH-CAM gives Cu₂O its measured gap, but makes those of CuCl, CuBr and CuI 0.5 to 0.8 eV too wide.", "As the Fermi level rises through the gap, the defect's charge seems to go from 0 to −1. (0/−1) isn't settled: at a charge of 0, a further hole may well be held like the one before it, but this method can't show by how much. It isn't known whether the defect can turn positive.", "Counting from the valence-band top, the study from r²SCAN's energies, in HSE06's gap of 1.0 eV, has (0/−1) at 0.41 eV; (−1/−2) at 0.74 eV. That puts (0/−1) 0.64 eV and (−1/−2) 0.30 eV below HSE06's conduction-band bottom. Not all of that study's levels are settled.", "At a charge of −1, with two unpaired electrons and 54% of the atoms' spin on five V, its nearest S (at first 2.20 Å away) moves about 0.7 Å outwards, and its 3 nearest Te (at first 2.55 Å away) move by up to 0.1 Å outwards and 0.8 Å inwards, and two Te have formed a bond of 2.92 Å.", "In DD-RSH-CAM some of the charge is in a band at a charge of −2, so that state is left out.", "At a charge of −1, DD-RSH-CAM leaves a force of 1.0 eV/Å, net of any in the perfect cell, on an atom, so that state might gain up to some tenths of an eV by relaxing.", "At a charge of −3 or above, the vacancy's holes can bond the anions around it in many ways. So further starting structures brought those anions together, or moved one towards the empty site. The most promising new structures, if any, were also relaxed in r²SCAN, and count where it finds them clearly lower. A still lower one isn't ruled out. At a charge of −1 the host's own atoms have taken moments in the hybrid, which the runs without spin lack. That can make it far too stable, so these levels and energies can't be trusted.", "These further numbers aren't settled. A state at a charge of −2 isn't counted, since some of the charge is in a band. If it is counted, then by DD-RSH-CAM's own states, at +1, 0, −1, −2 and −3, (0/−1) lies 0.57 eV inside the valence band, and (−1/−2) lies 0.29 eV above the valence-band top. The energy of so spread a hole depends on the cell. At its one k-point, the perfect crystal's highest filled level lies 0.30 eV below the valence-band top, and the hole gains up to 0.19 eV by exchange with itself.", "The study in r²SCAN has these doubts, which the hybrid hasn't tested. With the Fermi level at the conduction-band bottom, Cu on V's site and a distant vacancy of Cu together cost 0.7 eV less, so there this vacancy may turn into such a pair.", "In r²SCAN another spin lay about as low at a charge of 0. The hybrid wasn't run with that spin, so such a charge may be more stable than it seems here."], "on_the_method": {"known_error": "This sort of defect wasn't checked systematically, but donors' levels deeper than 0.1 eV were 0.4 eV from measured ones on average, and anion vacancies' 0.2 eV."}}, "run_times": {"this_property": ["Our DFT code, r²SCAN DFPT permittivity and Born charges with their ground state (8 atoms, 112 k-points, 250-point k-mesh for the density and further k-points of its own for the field's response): 33 s on 16 vCPUs (AMD EPYC).", "Our DFT code, RPA@r²SCAN dielectric matrix at one q-point with its ground state (8 atoms, 4 k-points, 805 empty bands, 150 eV screening cutoff): 15 s on 16 vCPUs (Intel Xeon).", "Our DFT code, DD-RSH-CAM single point (8 atoms, 108 k-points): 1.7 min on 16 vCPUs (Intel Xeon).", "Our DFT code, DD-RSH-CAM's screened stand-in single point with band energies (8 atoms, 108 k-points, bands at 5 k-points): 2.1 min on 16 vCPUs (Intel Xeon).", "Our DFT code, HSE06 single point with band energies (8 atoms, 108 k-points, bands at 5 k-points): 1.9 min on 16 vCPUs (Intel Xeon).", "Our DFT code, HSE06 single point (8 atoms, 108 k-points): 52 s on 16 vCPUs (Intel Xeon).", "Our DFT code, r²SCAN single point with band energies (8 atoms, 108 k-points, bands at 4 k-points): 13 s on 4 vCPUs (Intel Xeon).", "Our DFT code, r²SCAN DFPT Γ-point phonons, permittivity and Born charges with their ground state (8 atoms, 112 k-points, 250-point k-mesh for the density and further k-points of its own for the field's response): 66 s on 16 vCPUs (AMD EPYC).", "pydefect, finite-size charge corrections, 77 runs: 2 to 4 s each on 4 vCPUs, summing to 3.2 min.", "Its runs, timed or not, include those on the perfect crystal, and the semilocal search for the defect's structures."]}}